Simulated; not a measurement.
{"material": "amorphous Si₉₀N₁₀ at 2.528 g/cm³", "nominal_atomic_percent": {"N": 10.0, "Si": 90.0}, "how_its_cells_were_made": "Learned potentials (NEPs) cooled 6 melts of about 100 atoms (starting temperature 2600 to 2900 K) at 4.8 to 72 K/ps, at the stated density. Of several coolings of each, the amorphous one of lowest energy was annealed by the learned potential PET-MAD. The amorphous ones were 4 from NEP89 and 2 from the NEP fitted to PBEsol. VASP, in r²SCAN+rVV10 without spin, then relaxed each glass's atoms at 0 K. Springs hindered gas molecules from forming while it was hot, and where there is Si they also hinder any O from bonding to C or H. The density is an input. So fast a quench leaves far more dangling bonds than a real film has, and the composition may really crystallise or unmix.", "cell": "Number 1 of 6. One cell's values scatter about the glass's.", "atoms_in_the_cell": {"N": 10, "Si": 90}, "structure": {"method": "A learned potential's quench, last relaxed in r²SCAN+rVV10 by our DFT code.", "cubic_cell_side_angstrom": 12.056, "positions_angstrom": {"N": [[1.04, 11.15, 9.13], [3.41, 11.61, 7.7], [9.31, 7.3, 2.58], [0.69, 8.41, 9.58], [5.17, 6.24, 6.13], [3.16, 9.11, 8.94], [6.94, 3.76, 2.8], [9.49, 4.61, 3.74], [6.85, 6.4, 3.88], [7.06, 4.12, 5.47]], "Si": [[12.01, 0.36, 8.58], [1.15, 7.88, 3.12], [0.44, 3.27, 2.82], [5.16, 11.7, 7.59], [4.03, 8.46, 1.37], [2.28, 7.82, 9.69], [5.87, 5.03, 9.16], [6.12, 6.11, 0.74], [2.47, 5.9, 8.26], [8.48, 0.33, 7.63], [2.66, 11.23, 6.16], [3.7, 11.58, 11.11], [10.21, 8.2, 1.32], [11.61, 5.33, 1.22], [9.03, 8.49, 11.39], [8.14, 5.04, 0.47], [2.05, 1.39, 5.65], [10.59, 11.79, 6.8], [1.19, 9.43, 6.25], [7.26, 10.02, 12.01], [4.0, 2.51, 4.87], [9.1, 1.66, 1.46], [8.38, 6.87, 6.83], [4.73, 6.45, 7.81], [8.76, 1.87, 9.35], [6.68, 0.71, 6.17], [8.07, 3.61, 4.1], [4.95, 10.52, 0.83], [5.98, 2.88, 6.12], [11.31, 3.75, 6.65], [0.26, 1.74, 11.6], [0.69, 1.27, 3.83], [5.61, 11.94, 9.83], [5.14, 3.02, 8.32], [3.8, 6.42, 5.02], [10.6, 7.34, 6.26], [12.0, 5.85, 7.62], [9.54, 5.59, 2.26], [10.08, 9.41, 9.39], [7.31, 11.71, 4.17], [4.19, 10.08, 4.73], [4.85, 4.92, 11.29], [2.57, 5.06, 11.94], [0.06, 6.54, 4.67], [10.48, 0.69, 10.45], [11.07, 9.49, 7.07], [2.73, 3.46, 8.57], [1.84, 7.07, 6.16], [3.84, 4.54, 3.72], [5.42, 2.74, 11.98], [7.29, 3.07, 1.22], [3.97, 1.0, 3.09], [6.47, 1.97, 10.02], [11.05, 2.98, 1.04], [6.78, 5.86, 5.52], [0.54, 7.98, 0.93], [11.34, 7.41, 9.49], [8.48, 9.68, 4.47], [4.79, 8.66, 8.5], [0.96, 2.27, 7.5], [11.15, 4.42, 4.37], [8.14, 5.5, 8.69], [5.35, 11.27, 3.05], [2.75, 10.81, 9.09], [1.98, 11.73, 2.79], [8.14, 10.28, 8.52], [6.37, 9.76, 9.89], [10.57, 10.55, 3.74], [2.54, 7.34, 11.96], [7.73, 7.79, 3.21], [10.72, 0.6, 4.68], [0.75, 9.96, 3.98], [8.78, 1.41, 3.76], [5.96, 5.22, 2.86], [1.46, 3.52, 10.52], [1.9, 0.26, 0.46], [11.57, 4.5, 9.64], [7.78, 9.08, 6.61], [10.96, 6.02, 11.22], [0.13, 10.0, 10.1], [8.73, 6.3, 10.73], [0.52, 10.27, 0.32], [3.49, 2.02, 1.09], [9.71, 3.76, 8.39], [3.43, 8.18, 3.58], [10.55, 10.51, 1.44], [9.07, 11.73, 0.16], [5.55, 9.62, 6.55], [6.4, 8.29, 1.35], [2.5, 3.99, 1.94]]}}, "density": {"method": "It's an input.", "g_per_cm3": 2.53}, "pressure": {"method": "The static pressure at that density, in r²SCAN+rVV10 by our DFT code.", "known_error": "It was within 1.5 GPa of VASP's in 19 films. It depends on the quench, and isn't a prediction of a deposited film's stress.", "gpa": 3.2}, "thermal_conductivity": {"method": "Calculated by the harmonic theory of Allen and Feldman, in r²SCAN+rVV10 without spin, by our plane-wave PAW DFT code. That relaxed the cell's atoms again at its volume, to 0.003 eV/Å, and found its force constants by perturbation theory, at 500 eV and the k-point (¼, ¼, ¼). They were interpolated to 4×4×4 wavevectors. The long-ranged forces of the Born charges are left out in this cell, where the filled and empty levels at that k-point, which may be a defect's, lie within 0.5 eV, and the levels there are smeared by 0.05 eV. A mode's diffusivity sums its couplings to the others by the heat flux, and we gave that sum's delta function a Gaussian's standard deviation of 1.2 meV, which is four spacings of the lower half of the modes. The modes have Bose–Einstein statistics, and the structure is frozen at every temperature. Anharmonicity, the long free paths of sound waves, any electrons' heat and a film's interfaces are left out.", "known_error": "It failed its check, and can read far too low. For 17 films of silicon nitride, silicon and carbon at room temperature, it gave a median 0.7 of the measured value, and 0.4 to 1.0 for eight in ten. It told them apart no better than one constant does. Hydrogenated silicon came out at a third of the measured value, and a bulk diamond-like carbon at under a tenth. Three carbon films read 0.8 to 1.5 at room temperature, and 0.4 to 0.9 at 100 K.", "cautions": ["Some of these results are doubtful; see the notes after them."], "at_300_k_w_per_m_k": 0.766, "along_x_y_and_z_at_300_k_w_per_m_k": [0.843, 0.695, 0.758], "by_temperature_w_per_m_k": {"100 K": 0.437, "150 K": 0.589, "200 K": 0.678, "250 K": 0.732, "300 K": 0.766, "400 K": 0.803, "500 K": 0.822, "600 K": 0.833}, "notes_on_the_results": {"cautions": ["In this cell, halving or doubling the Gaussian changes the value at 100 K by 13%."]}}, "run_times": ["r²SCAN+rVV10 relaxation, perturbation theory and Allen–Feldman sums in our DFT code (100 atoms): 635 s on 16 vCPUs (AMD EPYC)."]}